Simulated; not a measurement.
{"material": "amorphous SiO₂/largely crystalline HfO₂ with an oxide layer of 75% V and 25% Zr", "family": "dipole layers between amorphous silica and largely crystalline hafnia", "design": {"dopant": "Zr", "codopant": "V", "share": 75}, "added_cations_1e14_per_cm2": {"V": 5.44, "Zr": 1.81}, "method": "Learned potentials made this structure. NEP89 quenched the two films, and PET-MAD relaxed them, and then, with every mass set to 25 u, melted the middle of the stack at 5000 K, held it at 3200 K for 4.5 ps, cooled it to 1400 K in 9 ps and then to 100 K, and relaxed it. r²SCAN at 500 eV (PAW, Γ point, dipole correction) then relaxed it for up to 12 steps, towards 0.12 eV/Å. Atoms tagged 0 stayed where the potentials put them, and those tagged 2 moved as one body. The undoped stacks' and crystalline oxides' values were calculated beforehand in the DFT code, with the same PAW files. A threshold shift is the vacuum step of a blank, which is the same stack with a layer of HfO₂, less this stack's.", "check_against_measurements": "This method missed its check: for six elements, differences between mean shifts were 0.32 V off, where 0.25 was allowed and predicting no change gives 0.44. That supports a large change's direction, and not its size. The other quantities are unchecked. No measured shift was compared for V. No measured shift was compared for Zr.", "limits": "There is no silicon channel, gate metal or fixed charge, and the layer was put at the interface by hand. The potentials have no explicit long-range electrostatics. PET-MAD's energies favour large dipoles more than r²SCAN's do, so it probably exaggerates differences between layers. The slab's free faces can set its gap. The melt's height is fixed by an assumed volume for each oxide, which the added thickness mostly repeats.", "note": "This is one small glass. Its step scatters from glass to glass by 0.6 to 1.2 V, depending on the layer, so only the mean of many is a prediction. A state's shares are as the DFT code divides it among the atoms, and another division would give other shares.", "zero_of_the_shifts": "The blank only adds HfO₂ to HfO₂, which should shift nothing, yet its vacuum step lies 0.26 ± 0.05 V from that of the stack with no layer, for an unknown cause. So the zero of these shifts is unsure by about that much, and those from the blank were mostly more negative than the measured ones. This layer's mean shift is negative from the blank and positive from the stack with no layer, so the calculation doesn't show which way it moves a threshold.", "threshold_shift_of_all_cells_V": {"mean": -0.141, "standard_error": 0.065, "cells": 125, "mean_from_the_stack_with_no_layer": 0.126}, "left_out_of_the_mean_because": "the gap was under 0.2 eV", "r2SCAN": {"vacuum_step_hafnia_less_silica_eV": -2.81, "slab_gap_eV": 0.028, "highest_filled_state_shares": {"O": 0.95, "Si": 0.04, "Hf": 0.0, "V": 0.0, "Zr": 0.0}, "lowest_empty_state_shares": {"O": 0.27, "Si": 0.0, "Hf": 0.03, "V": 0.68, "Zr": 0.02}, "threshold_shift_V": 1.844, "largest_force_left_eV_per_angstrom": 0.106, "dopants": {"V": {"effective_coordination_number": 3.78, "oxygen_bond_angstrom": 1.712, "share_of_its_oxygens_on_Si": 0.18, "share_of_its_oxygens_on_Hf": 0.55}, "Zr": {"effective_coordination_number": 5.11, "oxygen_bond_angstrom": 2.075, "share_of_its_oxygens_on_Si": 0.27, "share_of_its_oxygens_on_Hf": 0.36}}, "Si_O_Si_bridges": 43, "oxygens_on_one_Si": 10, "O_O_bonds": 0}, "structure_from_the_learned_potentials": {"cell_angstrom": [10.5, 10.5, 30.0], "elements": "O Si Si Si O O O Si O O O O O O O Si O O Si Si O O Si O O Si O O Si O Si O Si O Si O O O Si O O O O O Si Si O O O Si O O O O Si O O Si O O O O O Si O Si O Si Si Si O O O O Hf O O O Hf Hf O Hf O Hf Hf O O Hf O O O O Hf O O O O Hf Hf O O O Hf O O Hf O O O O Hf O Hf Hf O O Hf Hf Hf O O O O O O O O O Hf O O Hf Hf Hf Hf O O O O Hf O O O O O O O O V O V O O V O O O O O V V O O Zr O O O V Zr O O", "tags": "000101011001010100111011011100010111100000010000100101010111101011000101121212111112222212121112122222221121222112121211212212111121221211222111111111111111111111111111111", "positions_angstrom": [[7.743, 0.365, 5.679], [9.655, 6.299, 8.298], [7.18, 1.645, 6.554], [8.568, 6.895, 11.257], [1.966, 5.513, 5.881], [2.552, 3.895, 9.746], [10.245, 7.582, 7.513], [2.546, 9.341, 10.378], [2.98, 0.278, 11.034], [6.762, 8.245, 5.485], [7.498, 1.3, 8.132], [1.345, 0.935, 12.976], [8.402, 5.485, 7.647], [6.954, 10.325, 12.967], [0.429, 5.288, 8.22], [10.459, 0.101, 13.226], [3.124, 0.401, 6.906], [3.268, 7.054, 7.644], [1.452, 8.261, 12.728], [2.416, 4.196, 11.281], [7.149, 6.128, 11.556], [9.973, 4.476, 5.928], [4.19, 6.798, 11.108], [4.397, 6.224, 17.376], [5.882, 6.712, 7.472], [0.35, 5.513, 12.898], [8.348, 8.416, 11.678], [7.299, 10.264, 10.265], [1.796, 0.036, 7.776], [5.55, 1.588, 6.355], [4.544, 6.226, 8.23], [1.278, 8.682, 11.172], [3.195, 3.532, 8.322], [9.161, 6.712, 9.78], [1.201, 4.37, 15.478], [0.418, 3.597, 16.626], [0.122, 4.877, 14.369], [1.057, 1.199, 8.67], [6.973, 10.341, 8.681], [4.412, 6.795, 5.345], [4.245, 4.676, 7.848], [9.366, 8.758, 5.494], [4.045, 2.17, 8.431], [3.205, 5.592, 11.554], [7.913, 9.271, 6.074], [8.308, 4.665, 6.25], [7.144, 5.593, 5.446], [2.264, 9.379, 8.821], [3.005, 9.664, 19.93], [2.872, 6.86, 6.066], [5.365, 10.351, 8.323], [4.951, 6.274, 9.801], [7.734, 9.245, 7.723], [3.694, 8.241, 10.628], [6.051, 6.814, 5.86], [3.01, 2.879, 12.096], [7.751, 3.126, 6.224], [7.948, 9.983, 11.742], [0.283, 9.026, 13.476], [4.947, 7.19, 12.543], [1.417, 6.709, 13.106], [1.903, 3.441, 7.31], [9.543, 6.199, 12.326], [0.908, 4.65, 6.787], [0.922, 4.432, 11.842], [4.218, 8.016, 13.786], [0.64, 10.018, 6.804], [0.274, 8.526, 6.313], [4.538, 0.976, 7.473], [2.833, 1.219, 12.335], [1.712, 7.989, 5.676], [9.362, 0.274, 12.052], [8.746, 2.075, 16.226], [2.124, 5.784, 22.833], [9.438, 2.158, 20.552], [10.097, 2.289, 22.627], [3.819, 4.353, 19.954], [2.124, 9.285, 22.836], [1.996, 3.899, 19.268], [5.136, 5.76, 20.526], [6.454, 6.542, 14.626], [7.138, 0.555, 18.297], [8.476, 0.256, 20.253], [3.59, 9.284, 24.234], [6.254, 0.541, 23.132], [7.37, 2.292, 22.834], [4.842, 5.79, 22.65], [6.254, 7.538, 23.132], [3.657, 6.924, 14.858], [4.885, 0.538, 24.606], [0.594, 9.295, 19.024], [7.7, 4.041, 24.65], [9.81, 9.312, 20.555], [2.467, 8.058, 17.362], [6.303, 9.158, 18.979], [7.367, 9.29, 22.837], [6.558, 2.333, 14.275], [3.59, 2.283, 24.234], [8.847, 2.289, 24.214], [10.139, 7.539, 24.581], [7.699, 0.542, 24.649], [10.095, 5.788, 22.627], [3.589, 5.784, 24.232], [4.842, 9.289, 22.65], [0.663, 7.554, 20.977], [9.208, 3.642, 17.654], [2.442, 7.533, 24.65], [0.343, 2.489, 19.097], [2.442, 4.034, 24.65], [4.885, 7.535, 24.607], [1.01, 0.534, 23.115], [6.031, 3.968, 21.044], [5.82, 0.343, 14.54], [1.01, 4.034, 23.112], [2.868, 2.003, 20.03], [2.442, 0.533, 24.655], [4.781, 2.427, 20.512], [8.847, 5.788, 24.214], [2.013, 7.791, 19.388], [0.998, 4.177, 21.012], [10.14, 4.036, 24.582], [6.129, 7.568, 21.039], [10.137, 0.538, 24.582], [4.885, 4.037, 24.608], [7.561, 7.48, 17.287], [4.843, 2.291, 22.651], [5.64, 0.567, 20.902], [8.698, 7.635, 19.886], [1.646, 0.6, 19.09], [4.427, 1.702, 15.674], [2.125, 2.282, 22.836], [10.076, 5.605, 20.433], [1.009, 7.535, 23.112], [8.846, 9.288, 24.214], [4.861, 9.177, 20.538], [7.369, 5.789, 22.835], [9.17, 2.501, 13.709], [7.78, 4.594, 13.657], [7.7, 7.538, 24.649], [6.254, 4.04, 23.133], [10.095, 9.288, 22.627], [7.872, 4.403, 16.32], [0.548, 0.546, 20.938], [5.418, 1.932, 18.553], [8.164, 2.292, 18.812], [8.816, 10.145, 17.472], [2.434, 3.679, 14.706], [6.422, 6.0, 18.913], [4.057, 1.838, 17.333], [5.144, 4.302, 15.68], [6.545, 5.616, 13.136], [9.405, 5.312, 18.593], [4.126, 1.139, 13.345], [7.248, 7.561, 18.88], [3.786, 7.286, 20.184], [0.7, 0.787, 17.153], [9.838, 0.273, 14.738], [1.439, 5.847, 19.13], [6.486, 0.334, 16.456], [9.726, 0.609, 16.411], [3.089, 6.762, 16.482], [5.088, 9.034, 14.613], [3.236, 0.454, 17.711], [6.28, 5.661, 16.437], [8.92, 4.021, 20.845], [3.009, 3.127, 17.57], [2.914, 8.786, 13.216], [8.054, 3.083, 14.658], [4.287, 3.227, 14.215], [1.796, 5.657, 16.311], [5.282, 4.514, 12.925]]}, "structure_after_r2SCAN": {"cell_angstrom": [10.5, 10.5, 30.0], "elements": "O Si Si Si O O O Si O O O O O O O Si O O Si Si O O Si O O Si O O Si O Si O Si O Si O O O Si O O O O O Si Si O O O Si O O O O Si O O Si O O O O O Si O Si O Si Si Si O O O O Hf O O O Hf Hf O Hf O Hf Hf O O Hf O O O O Hf O O O O Hf Hf O O O Hf O O Hf O O O O Hf O Hf Hf O O Hf Hf Hf O O O O O O O O O Hf O O Hf Hf Hf Hf O O O O Hf O O O O O O O O V O V O O V O O O O O V V O O Zr O O O V Zr O O", "tags": "000101011001010100111011011100010111100000010000100101010111101011000101121212111112222212121112122222221121222112121211212212111121221211222111111111111111111111111111111", "positions_angstrom": [[7.743, 0.365, 5.679], [9.655, 6.299, 8.298], [7.18, 1.645, 6.554], [8.509, 6.84, 11.248], [1.966, 5.513, 5.881], [2.544, 3.867, 9.75], [10.245, 7.582, 7.513], [2.482, 9.302, 10.378], [2.888, 0.229, 11.07], [6.762, 8.245, 5.485], [7.498, 1.3, 8.132], [1.254, 0.888, 13.026], [8.402, 5.485, 7.647], [6.9, 10.304, 12.946], [0.429, 5.288, 8.22], [10.382, 0.017, 13.233], [3.124, 0.401, 6.906], [3.268, 7.054, 7.644], [1.399, 8.183, 12.711], [2.366, 4.158, 11.277], [7.092, 6.055, 11.527], [9.973, 4.476, 5.928], [4.132, 6.76, 11.099], [4.291, 6.242, 17.371], [5.882, 6.712, 7.472], [0.276, 5.448, 12.897], [8.244, 8.348, 11.693], [7.272, 10.239, 10.262], [1.796, 0.036, 7.776], [5.55, 1.588, 6.355], [4.544, 6.226, 8.23], [1.217, 8.61, 11.158], [3.195, 3.532, 8.322], [9.152, 6.696, 9.788], [1.096, 4.262, 15.482], [0.287, 3.572, 16.679], [0.04, 4.791, 14.362], [1.057, 1.199, 8.67], [6.973, 10.341, 8.681], [4.412, 6.795, 5.345], [4.245, 4.676, 7.848], [9.366, 8.758, 5.494], [4.045, 2.17, 8.431], [3.152, 5.556, 11.56], [7.913, 9.271, 6.074], [8.308, 4.665, 6.25], [7.144, 5.593, 5.446], [2.264, 9.379, 8.821], [2.702, 9.51, 19.912], [2.872, 6.86, 6.066], [5.365, 10.351, 8.323], [4.922, 6.26, 9.806], [7.734, 9.245, 7.723], [3.639, 8.208, 10.651], [6.051, 6.814, 5.86], [2.926, 2.829, 12.107], [7.751, 3.126, 6.224], [7.897, 9.929, 11.731], [0.256, 8.957, 13.487], [4.907, 7.113, 12.54], [1.348, 6.638, 13.117], [1.903, 3.441, 7.31], [9.47, 6.146, 12.334], [0.908, 4.65, 6.787], [0.868, 4.39, 11.83], [4.16, 7.942, 13.768], [0.64, 10.018, 6.804], [0.274, 8.526, 6.313], [4.538, 0.976, 7.473], [2.728, 1.176, 12.356], [1.712, 7.989, 5.676], [9.328, 0.18, 12.028], [8.648, 1.937, 16.189], [1.752, 5.624, 22.816], [9.16, 2.034, 20.516], [9.725, 2.128, 22.609], [3.5, 4.204, 19.9], [1.753, 9.124, 22.819], [1.68, 3.759, 19.206], [4.824, 5.6, 20.479], [6.405, 6.396, 14.625], [6.924, 0.411, 18.275], [8.181, 0.136, 20.252], [3.219, 9.123, 24.216], [5.883, 0.38, 23.114], [6.998, 2.131, 22.817], [4.47, 5.629, 22.632], [5.883, 7.378, 23.115], [3.591, 6.873, 14.856], [4.514, 0.377, 24.589], [0.303, 9.149, 19.003], [7.329, 3.88, 24.633], [9.507, 9.171, 20.526], [2.234, 7.939, 17.375], [6.011, 9.049, 18.985], [6.996, 9.129, 22.82], [6.406, 2.291, 14.261], [3.218, 2.122, 24.216], [8.475, 2.128, 24.197], [9.768, 7.378, 24.564], [7.327, 0.381, 24.632], [9.724, 5.627, 22.609], [3.218, 5.623, 24.214], [4.47, 9.128, 22.633], [0.352, 7.412, 20.97], [9.011, 3.494, 17.617], [2.07, 7.372, 24.633], [0.049, 2.335, 19.037], [2.071, 3.873, 24.632], [4.514, 7.374, 24.59], [0.639, 0.373, 23.097], [5.68, 3.807, 21.038], [5.734, 0.282, 14.496], [0.639, 3.873, 23.094], [2.548, 1.86, 20.016], [2.07, 0.373, 24.637], [4.45, 2.268, 20.494], [8.475, 5.627, 24.197], [1.704, 7.635, 19.364], [0.656, 3.99, 20.976], [9.769, 3.875, 24.565], [5.804, 7.411, 21.019], [9.766, 0.378, 24.565], [4.514, 3.877, 24.591], [7.265, 7.351, 17.309], [4.471, 2.13, 22.634], [5.296, 0.409, 20.941], [8.398, 7.496, 19.942], [1.381, 0.435, 19.057], [4.299, 1.602, 15.7], [1.753, 2.122, 22.819], [9.742, 5.466, 20.407], [0.638, 7.374, 23.095], [8.474, 9.127, 24.197], [4.553, 9.027, 20.51], [6.998, 5.628, 22.818], [9.076, 2.36, 13.716], [7.717, 4.471, 13.558], [7.329, 7.378, 24.631], [5.883, 3.879, 23.115], [9.724, 9.128, 22.609], [7.726, 4.259, 16.238], [0.245, 0.404, 20.919], [5.162, 1.741, 18.578], [7.906, 2.173, 18.761], [8.625, 10.023, 17.504], [2.297, 3.508, 14.729], [6.184, 5.808, 18.947], [3.829, 1.68, 17.33], [4.951, 4.228, 15.723], [6.462, 5.535, 13.1], [9.086, 5.163, 18.58], [4.021, 1.079, 13.367], [6.94, 7.419, 18.916], [3.467, 7.131, 20.171], [0.509, 0.661, 17.108], [9.654, 0.117, 14.708], [1.108, 5.7, 19.124], [6.366, 0.253, 16.419], [9.532, 0.444, 16.385], [2.973, 6.718, 16.468], [5.053, 8.957, 14.57], [2.988, 0.292, 17.681], [6.152, 5.558, 16.438], [8.593, 3.877, 20.834], [2.796, 2.976, 17.569], [2.859, 8.708, 13.198], [7.939, 3.025, 14.592], [4.18, 3.148, 14.227], [1.77, 5.52, 16.3], [5.195, 4.439, 12.933]]}, "run_times": ["melt and quench of 2 cells with the learned potential PET-MAD, 64 runs (171 atoms): 2,370 to 6,006 s each on 4 vCPUs (AMD EPYC, Intel Xeon).", "r²SCAN relaxation, 128 runs (171 atoms): 114 to 1,258 s each on 16 vCPUs (AMD EPYC, Intel Xeon).", "HSE06 single point, 3 runs (171 atoms): 1,173 to 1,382 s each on 16 vCPUs (Intel Xeon)."]}